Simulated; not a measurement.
{"formula": "Ta4CN3", "space_group": "Pm-3m", "property": "vacancy", "of": {"defect": "Ta vacancy", "charge": 0}, "method": {"name": "r²SCAN supercell, relaxed in a fixed cell", "program": "dft", "known_error": "In 25 pure metals the vacancy's energy was 0.3 eV from the measured one on average and up to 1.1 eV off; no alloy or metallic compound was checked, and of magnetic compounds only two oxides, whose O vacancies were 0.3 and 0.9 eV too high."}, "notes": ["An element's sites are numbered in the order in which the structure lists them.", "The values leave out spin–orbit coupling."], "structure": {"cell": {"a": 4.412}, "sites": [["Ta", "1a", 0, 0, 0], ["Ta", "3c", 0, 0.5, 0.5], ["C", "1b", 0.5, 0.5, 0.5], ["N", "3d", 0.5, 0, 0]], "relaxed_in": "r²SCAN", "starting_structure": "an ordered model of a disordered alloy, made by putting other elements into a structure from the Materials Project or the Crystallography Open Database and relaxing it with the learned potential PET-OMat"}, "values": {"formation_energy_with_its_atom_put_in_its_element_eV": null, "element_as": null, "change_of_net_moment_muB": null}, "ground_state": {"method": "r²SCAN", "program": "dft", "energy_above_hull_meV_per_atom": 284, "magnetic_order": "none"}, "notes_on_the_results": {"notes": ["Its energy isn't settled. The crystal itself has a lower form, into which the defect lets it relax. With the atom put back, the supercell of 72 atoms relaxes to 20 meV per atom under the crystal, or 1.45 eV in all. There Ta has moved furthest, by 0.34 Å, and to within 0.1 Å the space group is R-3. In a supercell of 72 atoms that repeats every 9.9 Å, the calculation gave −1.49 eV for the vacancy on Ta1, against bcc Ta (space group Im-3m). The vacancy is set against the supercell relaxed without it, which lies 1.45 eV under the undistorted crystal. A lone vacancy's energy in this crystal may be very different, so nothing here counts as a value. A learned potential (PET-OMat) finds the crystal itself ready to distort, as DFT does, so DFT started from the undistorted crystal. Other minima weren't looked for, and one may be lower."]}, "run_times": {"this_property": ["The learned potential PET-OMat, relaxations of a supercell with a vacancy (71 atoms, 2 defect positions): 20 s on 16 vCPUs (AMD EPYC).", "r²SCAN relaxation in a fixed cell, 3 runs (3×3×3 k-mesh): from 33 s (72 atoms, 9 steps) to 89 s (71 atoms, 10 steps) on 16 vCPUs (AMD EPYC), summing to 2.7 min.", "r²SCAN single point, 6 runs: from 30 s to 68 s (both of those: 71 atoms, 3×3×3 k-mesh, spin-polarised) on 16 vCPUs (AMD EPYC), summing to 5.0 min.", "r²SCAN single point, 2 runs (8 atoms): 8 s (1,458 k-points) and 15 s (243 k-points) on 4 vCPUs (AMD EPYC).", "Together these used 2.2 vCPU-hours.", "Its runs, timed or not, include those on the perfect crystal, but not any shared ones behind its element's energy."]}}